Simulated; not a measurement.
{"formula": "Sr2Pt6Ge3", "space_group": "P-62m", "property": "orbital make-up of the electronic states", "method": {"name": "r²SCAN, with Löwdin's projections of the states", "program": "our DFT code", "known_error": "In our tests on 61 crystals, our DFT code and VASP agreed within 0.05 eV on a centre and 1 point on a share nine times in ten, but another choice of orbitals often changes a share by 10 to 60% of itself, and typically moves a centre by 0.1 eV, or by 0.3 for an early metal's d and 0.7 for a metal's p."}, "notes": ["Our DFT code projects the states on free atoms' orbitals, made orthogonal by Löwdin's method, and our own script averages over energy, so counts and shares are approximate.", "A shell's centre is the mean energy of the middle 80% of its filled states, over all its element's atoms, and its marks are the means around their 10% and 90% points. Its count includes its share of the bonds, so a formally empty shell has one too.", "Energies are from the Fermi level, and states are counted down to −12 eV, or −17 for Ge 4s and Ge 4p. A shell may have gaps between its marks, so its centre is a mean and needn't be a level. Weight in a distant band can pull a mark far out, and the centre too.", "Densities of states are of both spins, and are converged to about 5%, except beside narrow peaks and in dips. Those at the Fermi level are averaged over about 0.1 eV, so beside a steep edge they take in its tail.", "The rest of the states lies in shells that aren't named, such as most elements' outer s, or in no orbital, as between the atoms. Most metals' empty p shells aren't projected on, so their neighbours' counts and shares take in part of that weight.", "The empty d shell of Sr is projected on for the shares, and not for the counts.", "The d shell of Sr is wide enough to take in part of the neighbours' states, so its weight at the Fermi level can be too high.", "These states are calculated without spin–orbit coupling, which would split Pt 5d."], "structure": {"cell": {"a": 7.548, "c": 4.298}, "sites": [["Sr", "2c", "1/3", "2/3", 0], ["Pt", "3f", 0.2087, 0, 0], ["Pt", "3g", 0.6971, 0, 0.5], ["Ge", "3g", 0.3693, 0, 0.5]], "relaxed_in": "r²SCAN", "starting_structure": "a calculated one from the Alexandria database"}, "values": {"filled_shells": {"Pt 5d": {"electrons_per_atom": 9.1, "centre_eV": -3.16, "lower_mark_eV": -5.2, "upper_mark_eV": -1.2}, "Ge 4s": {"electrons_per_atom": 1.5, "centre_eV": -9.24, "lower_mark_eV": -10.5, "upper_mark_eV": -2.7}, "Ge 4p": {"electrons_per_atom": 2.9, "centre_eV": -3.87, "lower_mark_eV": -5.9, "upper_mark_eV": -0.7}}, "states_at_the_fermi_level_per_eV_per_atom": 0.4, "mean_states_per_eV_per_atom_in_ranges_from_the_fermi_level": {"−1.5 to 0 eV": 0.68, "−0.3 to 0 eV": 0.44, "0 to 0.3 eV": 0.37, "0 to 1.5 eV": 0.35}, "shares_at_the_fermi_level_percent": {"Pt 5d": 46, "Ge 4p": 27, "Sr 4d": 11, "Ge 4s": 3, "the rest": 13}, "states_at_the_fermi_level_per_eV_per_atom_of_its_element": {"Sr 4d": 0.25, "Pt 5d": 0.34, "Ge 4s": 0.041, "Ge 4p": 0.4}}, "ground_state": {"method": "r²SCAN", "program": "our DFT code", "energy_above_hull_meV_per_atom": 84, "magnetic_order": "none"}, "notes_on_the_results": {"notes": ["Within 1.5 eV of the Fermi level the density of states, per eV and atom and averaged over about 0.1 eV, is highest (1.11) at −1.35 eV. Within 1.5 eV of the Fermi level it is lowest (0.19) at +1.10 eV."]}, "run_times": {"this_property": ["Our DFT code, r²SCAN single point with density of states, 2 runs (11 atoms, 288 k-points, 1,500-point k-mesh for the density of states): 27 to 47 s each on 16 vCPUs.", "Of these, the runs added for the analysis of the shells (methods run: r²SCAN) used 7.2 vCPU-minutes.", "Of these, the runs added for the analysis of the Fermi level (methods run: r²SCAN) used 13 vCPU-minutes.", "A calculation may also rest on runs that weren't added for it."]}}